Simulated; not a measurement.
{"formula": "Cs2NpO4", "space_group": "I4/mmm", "property": "magnetic ordering temperature, exchange couplings and magnons", "method": {"name": "r²SCAN+U (U = 1 eV on Np) fit to collinear orders' energies, with a classical Monte Carlo", "program": "The DFT code and UppASD 6.0.2", "known_error": "Our tests had too few crystals with such spins to give its error."}, "notes": ["The couplings are from the energies of collinear orders, with the relaxed crystal held. 14 runs were made, in cells of up to 28 atoms. The k-meshes have 16 to 36 points.", "The Curie–Weiss temperature is much rougher than an ordering temperature, and can have the wrong sign where couplings compete.", "With the same couplings, quantum spins S would have mean-field and Curie–Weiss temperatures (S + 1)/S times as large as these classical ones.", "With a U the couplings and magnons may still be too strong. Classical spins order too low, which can hide that in the temperature.", "The remaining notes are on the crystal's structure and ground state.", "The ground state's moments on neptunium are the spins alone, without the orbital moments that spin–orbit coupling brings. The real moments on neptunium, and their order, may be quite different, or they may vanish.", "With spin–orbit coupling a gap in r²SCAN+U is usually too narrow, so it needn't be nearer the real one than the gap without.", "r²SCAN+U can choose the wrong magnetic order, or give one to a crystal that really has none."], "caution": "Some of these results are doubtful; see the notes after them.", "structure": {"cell": {"a": 4.383, "c": 14.913}, "sites": [["Cs", "4e", 0, 0, 0.3457], ["Np", "2a", 0, 0, 0], ["O", "4c", 0, 0.5, 0], ["O", "4e", 0, 0, 0.1271]], "relaxed_in": "r²SCAN+U (U = 1 eV on Np)", "starting_structure": "a calculated one from the Materials Project"}, "values": {"neel_temperature_K": null}, "ground_state": {"method": "r²SCAN+U", "program": "dft", "energy_above_hull_meV_per_atom": 0, "magnetic_order": "antiferromagnetic"}, "notes_on_the_results": {"notes": ["Because of the f moments of Np, none of the figures below is given as a value.", "They are fitted to E = −Σ J e·e over pairs of unit vectors, so a positive J favours parallel spins. There are 4 couplings, out to 8.8 Å, which take in those of longer bonds. The fit misses the energies by 0.00 meV per spin, where those energies span 13 meV per spin. The spins are Np 1.0 μB, by the orders' net moments. Spin–orbit coupling is left out, and the functional describes the f moments of Np badly, so what follows may be far from the truth.", "The chief couplings in meV, each with the first atom's number of such neighbours and how their spins lie: Np–Np −3.32 (4 at 4.38 Å, opposed), +0.02 (4 at 6.20 Å, parallel), 0.00 (8 at 8.07 Å, half opposed), −0.02 (4 at 8.77 Å, parallel).", "All of one atom's couplings add up to: Np +13.2 meV. In such a sum each counts as positive where it favours this order. In the model, parallel spins lie 13 meV per spin above this order, with the structure held.", "In the model this order is stable against every small turn, so no spiral, canting or other order lies lower.", "In a classical Monte Carlo (UppASD) it orders at 21 K, against 51 K in mean field. In one direction its order has next to no stiffness, since its layers or chains are hardly coupled or since couplings cancel, and a lone layer or chain of such spins never quite orders. So the Monte Carlo's figure is only an estimate: the temperature at which the order spreads across the finite sample that was simulated, or across one of its layers. Whether and where the real crystal orders would depend on its anisotropy and on quantum fluctuations, which are left out. The Curie–Weiss temperature is −51 K for these classical spins.", "Magnons, by UppASD's linear spin-wave theory without anisotropy: their band is 27 meV wide, and long waves travel at 12 km/s in the fastest direction. The long waves' speed in the slowest direction couldn't be settled."]}, "run_times": {"this_property": ["r²SCAN+U single point, 10 runs (spin-polarised): from 27 s (14 atoms, 32 k-points) to 2.1 min (28 atoms, 24 k-points) on 4 vCPUs (Intel Xeon), summing to 11 min.", "r²SCAN+U single point, 4 runs (28 atoms, spin-polarised): from 27 s (18 k-points) to 41 s (24 k-points) on 16 vCPUs, summing to 2.3 min.", "UppASD, classical Heisenberg Monte Carlo temperature scan with the model's ground state and spin waves (2 spins and 20 couplings per cell, supercells of some thousands of spins): 42 s on 16 vCPUs (Intel Xeon).", "Together these used 90 vCPU-minutes."]}}